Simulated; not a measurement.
{"what": "the Si 2p, Hf 4f and O 1s XPS lines at a defect", "defect": "a dangling bond on Si, backed by three Si", "place": "0.7 Å into the Si from interface 2, the lower (001) face of Si under HfO₂", "stack": "HfO₂ on Si(001)", "series": ["XPS lines: the dangling bonds of one stack, in a stack of HfO₂ on Si(001)"], "model": "The clean cell has 237 atoms and is 10.9 × 10.9 Å in the plane. It repeats 17 Å of Si and 14 Å of amorphous HfO₂, with no vacuum. The cell is a periodic stack of 17 Å of Si(001), at its own r²SCAN lattice in the plane, and 14 Å of amorphous HfO₂, of about 10.0 g/cm³. The channel's two faces have 24 Si–O and 4 Si–H bonds, and 2 Si–Si between their own atoms. The film has just enough oxygen to close every shell. The learned potentials NEP89 and PET-MAD melted the film and cooled it over about 160 ps, with restraints that kept the faces' chosen bonds, the layers and a small dipole, and kept it from crystallising. It was chosen from several such quenches for a clean gap and a weak field in the channel, in r²SCAN. r²SCAN made and undid 24 defects in it, to let it settle, and relaxed its atoms and its period. A real interface has many local structures, and this is only one model.", "method": "XPS binding energies by ΔSCF in VASP 6.6.1, with plane waves to 420 eV and PAW potentials, in the screened hybrid HSE06, the meta-GGA r²SCAN and the GGA PBEsol, each self-consistent. A binding energy is the total energy with one core electron taken from one atom, less the ground state's, with the atoms held. The valence electrons relax about the hole. The hole is spherical and has no spin, and the other core electrons are frozen, so there are no multiplets, spin–orbit splittings, satellites or widths. The structures were relaxed beforehand in our DFT code's HSE06. The runs have the one k-point (¼, ¼, ¼). The electron leaves the cell, and the hole's periodic images are removed by this study's own solution of Komsa and Pasquarello's model, with the layers' calculated optical permittivities. That leaves a lone hole at its nearest interface, with the thick layer on each side going on for ever, and with any layer of under 8.5 Å between them as it is. No layer has free carriers. The defect has the lowest form that a search found near its site, from starts that were built by rule or proposed by learned potentials. It's named as it was built, and its bonds show what it became. Only a few of the added and near atoms have a hole. Most near ones were picked for a bond to an added atom or for the largest change of their potential in our DFT code, so they aren't typical. Each charge has the spin that a search for lower electronic states found in our DFT code, and keeps it with the hole. Of the charges that stayed at the defect, those given are up to three that HSE06 has lowest as the Fermi level crosses the gap of Si, with the one at its top, and the neutral one of a bare O vacancy. None under −4 was tried, and those over +4 only for some impurities and added protons. The defect's own images are removed by that model too, with static permittivities, and its cell is lined up with the clean stack at the far atoms. The PAW files are H, Hf_sv_GW, O and Si_GW. VASP's warning from BRMIX comes once, as a charged cell's run starts from neutral atoms' densities, and is harmless there. Where mixing didn't settle, a run went on by direct minimisation, and any error from FEXCP is that first try's.", "known_errors": "Against measurements, this study's HSE06 values (r²SCAN's at metals) were off on average by 0.32 eV (28.4%) in 55 shifts of atoms at interfaces or defects (with the right sign in 50 of the 51 of 0.3 eV or more), 0.33 eV (12.1%) in 16 shifts between layers (with the right sign in 16 of the 16 of 0.3 eV or more) and 0.42 eV (42% of a typical shift of 1 eV) in 38 lines counted from another element's or from a metal's Fermi level. Our marks are 25% with nine right signs in ten for each of the first two groups, and 0.5 eV for the third. By those, the first misses. Without GeO₂'s values, whose miss led us to change Ge's PAW file, the first group was 0.29 eV (26.6%) off, and the first misses. 49 more measured values have no calculated one. A measured peak's assignment to a bonding is itself often inferred, and some were measured on another shell, as Ga's and Ge's 3d. Of the shifts in the first two groups, Si's 36 were 0.20 eV (10.8%) off; O's 12 were 0.50 eV (32.1%) off. As a test of the frozen core, HSE06's shifts between gas molecules were set against all-electron ΔSCF in PySCF: Si 2p was, on average over 5 shifts, 0.26 eV (12%) too large; Hf 4f was, on average over 3 shifts, 0.29 eV (21%) too large; O 1s was, on average over 15 shifts, 0.02 eV (1%) off. In r²SCAN, a cell of twice the area moved six shifts in three clean stacks by up to 0.04 eV (4% of a shift of 1 eV), and a 4 × 4 mesh of k-points by up to 0.01. A shift between two layers includes this model's interface dipole. Its error can only be judged from the band offsets, which have the functional's own error too. In our DFT code's HSE06 its barrier for holes from Si into amorphous HfO₂, as a mean over its interfaces, is 0.20 eV (8%) under the median of 6 laboratories' measurements, which span 0.6 eV. Over this study's defects the size checks average 0.02, 0.03 and 0.07 eV at charges 0, ±1 and ±2 (about 9, 3 and 6% of the initial-state changes), though far-reaching forms have none. At ±3 and ±4, where few have one, the correction for the defect's images averages 0.4 eV (25%). No higher charge has one, so those are the least sure. ", "notes": ["In HSE06 the hole on Hf169 in charge 0 moves the unpaired electrons among the defect's atoms, which is counted in its screening, though sudden photoemission need not do that.", "An unpaired electron splits the lines of the atoms that it lies on, and the values are of the mean.", "A hole and its periodic images can pull an empty level under the filled ones, and the lowest state then has electrons in that level, which sudden photoemission need not put there. Where that happened or was likely, or the run didn't settle, the value is instead that of the state which direct minimisation reaches from the ground state's orbitals, with no empty bands, of which VASP warns. That is so in r²SCAN and PBEsol for Hf215 in the clean stack, Hf235 in the clean stack and Hf169 in the clean stack.", "No value is given where it wasn't run, as r²SCAN's hole had drawn electrons into an empty level. That is so in HSE06 for Si6 in charge 0.", "No value is given where the hole pulls an empty level under the filled ones, and draws electrons into it, which sudden photoemission need not do. That is so in r²SCAN and PBEsol for Si6 in charge 0 and Hf169 in charge 0, and in PBEsol for O125 in charge 0."], "conventions": "A shift is positive where the binding energy is higher, and counts from a layer's mean line in the clean stack: Si 2p from that of the Si and Hf 4f and O 1s from that of the amorphous HfO₂. A mean line is that of the layer's regular inner atoms, with their mean initial state and the mean screening of up to three of them. A shift's initial-state part is that of the core's Kohn–Sham level in the ground state, and its final-state part is the rest, which comes from how the hole is screened. Each binding energy is calculated as a difference from the same line in a gas, and put on an absolute scale by the measured Si 2p at 107.3 eV in SiH₄ (as given in Ozaki, arXiv:1607.05544, 2016) and O 1s at 539.9 eV in H₂O (as given in Huang, J. Chem. Theory Comput., 20, 7990, 2024). A shift uses no measured value. The valence edge of Si is its bulk's, at the layer's middle in the clean stack, in each functional's own bands, and a crystal's includes spin–orbit coupling. Its distance from this cell's last filled level is our DFT code's, with r²SCAN's for PBEsol. A measurement from the Fermi level is higher by that level's height over the edge. An IAO charge is an atom's charge in our DFT code's intrinsic atomic orbitals, in HSE06, without the hole. Atoms keep their numbers in the clean stack. A depth counts from the plane that divides two layers, which an interface's own atoms can lie on either side of. Interface 1 is the upper (001) face of Si under HfO₂. Interface 2 is the lower (001) face of Si under HfO₂. Added atoms follow the last. A change is an atom's binding energy with the defect, less its own in the clean stack. Places in Å count from the defect's centre, with z across the layers. A size check is what a cell of twice the area, relaxed again, would add to a line's initial-state part, going by the potential at that atom in our DFT code's HSE06. The values don't include it.", "mean_lines_of_the_clean_stack": [{"line": "Si 2p", "layer": "Si", "inner_atoms": 72, "of_which_a_hole_counts_in_the_mean": 1, "shift_eV": "the zero", "Si 2p binding energy from the valence edge of Si, eV": {"HSE06": 99.17, "r²SCAN": 99.31, "PBEsol": 99.63}, "standard_deviation_of_their_initial_state_shifts_in_PBEsol_eV": 0.08, "slope_of_the_layer's_initial_state_shifts_along_z_in_PBEsol_eV_per_nm": 0.1, "part of the line that is screening by the other layers, in the continuum model, eV": 0.02}, {"line": "Hf 4f", "layer": "amorphous HfO₂", "inner_atoms": 27, "of_which_a_hole_counts_in_the_mean": 3, "shift_eV": "the zero", "Hf 4f binding energy from the valence edge of Si, less that of gaseous HfF₄ from the vacuum, eV": {"HSE06": -9.03, "r²SCAN": -8.69, "PBEsol": -8.5}, "standard_deviation_of_their_initial_state_shifts_in_PBEsol_eV": 0.25, "slope_of_the_layer's_initial_state_shifts_along_z_in_PBEsol_eV_per_nm": 0.28, "part of the line that is screening by the other layers, in the continuum model, eV": -0.06}, {"line": "O 1s", "layer": "amorphous HfO₂", "inner_atoms": 57, "of_which_a_hole_counts_in_the_mean": 3, "shift_eV": "the zero", "O 1s binding energy from the valence edge of Si, eV": {"HSE06": 529.99, "r²SCAN": 530.26, "PBEsol": 530.58}, "standard_deviation_of_their_initial_state_shifts_in_PBEsol_eV": 0.27, "slope_of_the_layer's_initial_state_shifts_along_z_in_PBEsol_eV_per_nm": 0.28, "part of the line that is screening by the other layers, in the continuum model, eV": -0.06}], "the_same_atoms_in_the_clean_stack": [{"atom": "Si6", "place": "0.7 Å into the Si from interface 2", "bonds_angstrom": {"H124": 1.531, "Si13": 2.331, "Si14": 2.356, "Si7": 2.409}, "iao_charge": 0.05, "Si 2p shift, eV": {"HSE06": 0.26, "r²SCAN": 0.27, "PBEsol": 0.2}, "parts_of_PBEsol's_shift_eV": {"initial_state": 0.09, "final_state": 0.11}}, {"atom": "Hf169", "place": "2.4 Å into the amorphous HfO₂ from interface 2", "bonds_angstrom": {"O131": 1.947, "O225": 2.001, "O158": 2.064, "O152": 2.068, "O123": 2.172}, "iao_charge": 1.55, "Hf 4f shift, eV": {"HSE06": 0.24, "r²SCAN": 0.16, "PBEsol": 0.11}, "parts_of_PBEsol's_shift_eV": {"initial_state": 0.31, "final_state": -0.2}}, {"atom": "O125", "place": "0.9 Å into the amorphous HfO₂ from interface 2", "bonds_angstrom": {"Si7": 1.616, "Hf147": 1.98}, "bond_angles_degrees": [158], "iao_charge": -0.84, "O 1s shift, eV": {"HSE06": -0.14, "r²SCAN": -0.1, "PBEsol": -0.15}, "parts_of_PBEsol's_shift_eV": {"initial_state": -0.09, "final_state": -0.06}}], "with_the_defect": [{"charge": "0", "net_spin_moment_mu_B": 1, "hirshfeld_spins_in_dft's_HSE06": {"Si6": 0.48}, "Fermi levels at which our DFT code's HSE06 has it lowest of the charges that stayed at the defect, in eV over the valence edge of Si where that layer comes nearest, in a gap of 1.13 eV": [0.0, 0.05], "place": "0.7 Å into the Si from interface 2", "atoms_with_a_hole": [{"atom": "Si6", "which": "0.0 Å from the defect's centre", "place": "0.7 Å into the Si from interface 2", "bonds_angstrom": {"Si13": 2.328, "Si14": 2.345, "Si7": 2.411}, "bond_angles_degrees": [106, 111, 111], "iao_charge": -0.13, "size_check_eV": 0.0}, {"atom": "Hf169", "which": "3.7 Å from the defect's centre", "place": "2.4 Å into the amorphous HfO₂ from interface 2", "bonds_angstrom": {"O131": 1.947, "O225": 2.001, "O158": 2.063, "O152": 2.07, "O123": 2.19}, "iao_charge": 1.54, "Hf 4f shift, eV": {"HSE06": 0.11}, "change_eV": {"HSE06": -0.14}, "size_check_eV": 0.01}, {"atom": "O125", "which": "3.2 Å from the defect's centre", "place": "0.9 Å into the amorphous HfO₂ from interface 2", "bonds_angstrom": {"Si7": 1.613, "Hf147": 1.982}, "bond_angles_degrees": [155], "iao_charge": -0.84, "O 1s shift, eV": {"HSE06": -0.18, "r²SCAN": -0.15}, "change_eV": {"HSE06": -0.04, "r²SCAN": -0.05}, "size_check_eV": 0.0}], "near_atoms_angstrom": {"Si6": [0.0, 0.0, 0.0], "Si13": [-0.88, -1.87, 1.06], "Si14": [1.86, 0.83, 1.17], "Si7": [-1.61, 1.79, -0.05], "O125": [-1.7, 2.24, -1.6], "Si21": [-2.2, -0.52, 2.49], "Si24": [0.61, 2.29, 2.53], "Hf169": [-1.4, -1.49, -3.11], "Si10": [-3.46, 0.92, 1.15], "Si15": [-0.74, 3.61, 1.13], "Si3": [3.43, 1.99, -0.11], "O121": [2.75, 2.47, -1.48], "Si29": [-0.8, 0.87, 3.8], "Si5": [-2.08, -3.38, -0.34], "Si22": [0.59, -3.21, 2.34], "O137": [0.79, 1.67, -3.65], "Si17": [3.29, -0.59, 2.38]}, "PBEsol's initial-state changes of the near atoms' lines, with no hole, eV": {"Si6 2p": -0.02, "Si13 2p": 0.12, "Si14 2p": 0.01, "Si7 2p": 0.0, "O125 1s": -0.04, "Si21 2p": 0.1, "Si24 2p": 0.02, "Hf169 4f": -0.01, "Si10 2p": 0.02, "Si15 2p": 0.0, "Si3 2p": 0.02, "O121 1s": 0.0, "Si29 2p": 0.0, "Si5 2p": 0.02, "Si22 2p": 0.02, "O137 1s": -0.01, "Si17 2p": 0.01}}, {"charge": "−1", "net_spin_moment_mu_B": 0, "Fermi levels at which our DFT code's HSE06 has it lowest of the charges that stayed at the defect, in eV over the valence edge of Si where that layer comes nearest, in a gap of 1.13 eV": [0.05, 1.13], "place": "0.3 Å into the Si from interface 2", "new_bonds_angstrom": {"Si6–Hf169": 3.15}, "atoms_with_a_hole": [{"atom": "Si6", "which": "0.0 Å from the defect's centre", "place": "0.3 Å into the Si from interface 2", "bonds_angstrom": {"Si13": 2.354, "Si7": 2.422, "Si14": 2.428, "Hf169": 3.15}, "iao_charge": -0.39, "Si 2p shift, eV": {"HSE06": -0.88, "r²SCAN": -0.88, "PBEsol": -0.76}, "parts_of_PBEsol's_shift_eV": {"initial_state": -0.65, "final_state": -0.11}, "change_eV": {"HSE06": -1.14, "r²SCAN": -1.14, "PBEsol": -0.96}, "parts_of_PBEsol's_change_eV": {"initial_state": -0.74, "final_state": -0.22}, "size_check_eV": -0.04}, {"atom": "Hf169", "which": "3.2 Å from the defect's centre", "place": "2.3 Å into the amorphous HfO₂ from interface 2", "bonds_angstrom": {"O225": 1.987, "O131": 2.034, "O152": 2.066, "O158": 2.085, "O123": 2.286, "Si6": 3.15}, "iao_charge": 1.52, "Hf 4f shift, eV": {"HSE06": -0.09, "r²SCAN": -0.12, "PBEsol": -0.08}, "parts_of_PBEsol's_shift_eV": {"initial_state": 0.28, "final_state": -0.36}, "change_eV": {"HSE06": -0.33, "r²SCAN": -0.28, "PBEsol": -0.2}, "parts_of_PBEsol's_change_eV": {"initial_state": -0.03, "final_state": -0.17}, "size_check_eV": -0.03}, {"atom": "O125", "which": "3.2 Å from the defect's centre", "place": "0.9 Å into the amorphous HfO₂ from interface 2", "bonds_angstrom": {"Si7": 1.628, "Hf147": 1.982}, "bond_angles_degrees": [148], "iao_charge": -0.85, "O 1s shift, eV": {"HSE06": -0.5, "r²SCAN": -0.44, "PBEsol": -0.44}, "parts_of_PBEsol's_shift_eV": {"initial_state": -0.32, "final_state": -0.12}, "change_eV": {"HSE06": -0.36, "r²SCAN": -0.34, "PBEsol": -0.29}, "parts_of_PBEsol's_change_eV": {"initial_state": -0.23, "final_state": -0.06}, "size_check_eV": -0.03}], "near_atoms_angstrom": {"Si6": [0.0, 0.0, 0.0], "Si13": [-0.85, -1.67, 1.42], "Si7": [-1.53, 1.86, 0.3], "Si14": [1.79, 0.88, 1.38], "Hf169": [-1.18, -1.27, -2.63], "O125": [-1.68, 2.44, -1.21], "Si21": [-2.18, -0.41, 2.88], "Si24": [0.66, 2.37, 2.84], "Si5": [-2.03, -3.23, 0.07], "O137": [0.93, 1.88, -3.26], "Si10": [-3.4, 1.06, 1.54], "O123": [-2.56, -2.58, -1.37], "O158": [-2.16, 0.47, -3.24], "O225": [0.23, -0.78, -3.94], "Si3": [3.45, 2.1, 0.29], "Si15": [-0.71, 3.7, 1.49], "Hf147": [-1.05, 2.41, -3.09]}, "PBEsol's initial-state changes of the near atoms' lines, with no hole, eV": {"Si6 2p": -0.74, "Si13 2p": -0.28, "Si7 2p": -0.29, "Si14 2p": -0.12, "Hf169 4f": -0.03, "O125 1s": -0.23, "Si21 2p": -0.24, "Si24 2p": -0.21, "Si5 2p": -0.18, "O137 1s": -0.15, "Si10 2p": -0.22, "O123 1s": -0.08, "O158 1s": -0.13, "O225 1s": -0.03, "Si3 2p": -0.2, "Si15 2p": -0.19, "Hf147 4f": -0.09}}], "agreement_of_the_functionals_on_the_changes": {"margin": 0.1, "all methods": {"on_each_atom's_sign": {"agree": 3, "disagree": 0, "too_close_to_tell": 1}, "on_each_pair's_order": {"agree": 5, "disagree": 0, "too_close_to_tell": 1}}, "r²SCAN against HSE06": {"on_each_atom's_sign": {"agree": 3, "disagree": 0, "too_close_to_tell": 1}, "on_each_pair's_order": {"agree": 5, "disagree": 0, "too_close_to_tell": 1}, "mean_difference": 0.015, "mean_absolute_difference_as_percent_of_the_mean_size": 4.3, "mean_absolute_difference_in_changes_between_atoms_as_percent_of_their_mean_size": 6.0}, "PBEsol against HSE06": {"on_each_atom's_sign": {"agree": 3, "disagree": 0}, "on_each_pair's_order": {"agree": 2, "disagree": 0, "too_close_to_tell": 1}, "mean_difference": 0.127, "mean_absolute_difference_as_percent_of_the_mean_size": 20.8, "mean_absolute_difference_in_changes_between_atoms_as_percent_of_their_mean_size": 13.6}}, "median minutes for one hole on 32 CPUs, with each functional starting from the last one's orbitals": {"PBEsol": 6.6, "r²SCAN": 7.0, "HSE06": 34.8}, "run_times": ["single points of the ground state in VASP, in PBEsol, then r²SCAN, then HSE06, 3 runs (236 to 237 atoms): 3,259 to 4,360 s each on 32 vCPUs (AMD EPYC).", "single points with a core hole in VASP, in PBEsol, then r²SCAN, then HSE06, 15 runs (236 to 237 atoms): 1,589 to 8,510 s each on 32 vCPUs (AMD EPYC, Intel Xeon).", "single points with a core hole and no empty bands in VASP, from PBEsol's ground state, in PBEsol, then r²SCAN, 3 runs (237 atoms): 1,049 to 1,112 s each on 32 vCPUs (AMD EPYC).", "single points with a core hole in VASP, in PBEsol, then r²SCAN (236 atoms): 2,000 s on 32 vCPUs (AMD EPYC)."]}